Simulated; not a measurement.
{"formula": "Na3Cr3TaSe8", "space_group": "R-3m", "property": "orbital make-up of the electronic states", "method": {"name": "r²SCAN, with Löwdin's projections of the states", "program": "our DFT code", "known_error": "In our tests on 61 crystals, our DFT code and VASP agreed within 0.05 eV on a centre and 1 point on a share nine times in ten, but another choice of orbitals often changes a share by 10 to 60% of itself, and typically moves a centre by 0.1 eV, or by 0.3 for an early metal's d and 0.7 for a metal's p."}, "notes": ["Our DFT code projects the states on free atoms' orbitals, made orthogonal by Löwdin's method, and our own script averages over energy, so counts and shares are approximate.", "A shell's centre is the mean energy of the middle 80% of its filled states, over all its element's atoms, and its marks are the means around their 10% and 90% points. Its count includes its share of the bonds, so a formally empty shell has one too.", "Energies are from the Fermi level, and states are counted down to −17 eV. A shell may have gaps between its marks, so its centre is a mean and needn't be a level. Weight in a distant band can pull a mark far out, and the centre too.", "Densities of states are of both spins, and are converged to about 5%, except beside narrow peaks and in dips. Those at the Fermi level are averaged over about 0.1 eV, so beside a steep edge they take in its tail.", "The rest of the states lies in shells that aren't named, such as most elements' outer s, or in no orbital, as between the atoms. Most metals' empty p shells aren't projected on, so their neighbours' counts and shares take in part of that weight.", "These states are calculated without spin–orbit coupling, which would split Se 4p and Ta 5d.", "The remaining notes are on the crystal's structure and ground state.", "Without a U, r²SCAN can turn an insulating sulfide or selenide with moments into a metal, as r²SCAN did GaV₄S₈ in our tests, though most such metals had no gap in HSE06 either.", "r²SCAN can give a metal moments that are too large, or that the real one lacks, and can choose the wrong order."], "caution": "The crystal's structure or ground state is in some doubt; see the notes after the results.", "structure": {"cell": {"a": 7.484, "c": 20.628}, "sites": [["Na", "9d", 0.5, 0, 0.5], ["Cr", "9e", 0.5, 0, 0], ["Ta", "3a", 0, 0, 0], ["Se", "6c", 0, 0, 0.2656], ["Se", "18h", 0.1646, 0.8354, 0.5979]], "relaxed_in": "r²SCAN", "starting_structure": "a calculated one from the Alexandria database"}, "values": {"filled_shells": {"Cr 3d": {"electrons_per_atom": 4.7, "centre_eV": -2.93, "lower_mark_eV": -5.2, "upper_mark_eV": -1.7}, "Ta 5d": {"electrons_per_atom": 3.6, "centre_eV": null, "lower_mark_eV": null, "upper_mark_eV": -0.4}, "Se 4p": {"electrons_per_atom": 4.8, "centre_eV": -3.59, "lower_mark_eV": -5.3, "upper_mark_eV": -1.8}}, "states_at_the_fermi_level_per_eV_per_atom": 0.17, "mean_states_per_eV_per_atom_in_ranges_from_the_fermi_level": {"−1.5 to 0 eV": 0.15, "−0.3 to 0 eV": 0.21, "0 to 0.3 eV": 0.24, "0 to 1.5 eV": 0.5}, "shares_at_the_fermi_level_percent": {"Ta 5d": 49, "Cr 3d": 25, "Se 4p": 20, "the rest": 7}, "states_at_the_fermi_level_per_eV_per_atom_of_its_element": {"Cr 3d": 0.2, "Ta 5d": 1.22, "Se 4p": 0.061}}, "ground_state": {"method": "r²SCAN", "program": "our DFT code", "energy_above_hull_meV_per_atom": 40, "magnetic_order": "ferromagnetic", "kind_of_order_is_decided_in_this_method": false}, "notes_on_the_results": {"notes": ["Part of Ta 5d lies far down, among the s bands, which pull its lower mark down to −9.5 eV, and can pull its centre too, which comes out at −3.83 eV, so neither is given as a value.", "Within 1.5 eV of the Fermi level the density of states, per eV and atom and averaged over about 0.1 eV, is highest (0.76) at +1.05 eV. Unaveraged, it is under 0.002, as in a gap or a very light band, from about −0.92 to −0.37 eV.", "The remaining notes are on the crystal's structure and ground state.", "The magnetic order is undecided, since the lowest states are too close to rank with confidence.", "The Ta ions lie on a symmetry axis and, by a rough count from the net moment, may have their d level partly filled, and no run started from a Jahn–Teller distortion that alternates from ion to ion. So r²SCAN could have missed a gap that needs such a distortion, or an order of the orbitals or charges.", "The ground state's Fermi level lies about 0.4 eV above a gap of about 0.6 eV, with 1 electron between them for every 15 atoms."]}, "run_times": {"this_property": ["Our DFT code, r²SCAN single point with density of states (15 atoms, 6×6×6 k-mesh, 11×11×11 k-mesh for the density of states, spin-polarised): 3.0 min on 16 vCPUs (Intel Xeon)."]}}